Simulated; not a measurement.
{"formula": "LaMgIn5", "space_group": "P4/mmm", "property": "plasma frequency and Fermi velocity", "method": {"name": "r²SCAN", "program": "The DFT code and BoltzTraP2 26.3.1", "known_error": "In our tests on 28 metals, its plasma frequencies missed the measured ones by 13% in the median and were mostly too high, most of all in the magnets Fe and FeSn, at 1.7 and 2.6 times the measured."}, "notes": ["BoltzTraP2 interpolated the bands from 686 irreducible k-points. The sums over the Fermi surface are at 300 K, without spin–orbit coupling. The plasma frequency is Drude's, unscreened. All electrons are taken to have one mean free path λ, which isn't calculated. Correlations that make electrons heavier are left out."], "values": {"plasma_frequency_eV": 5.2, "rms_fermi_velocity_1e5_m_per_s": 9.18, "resistivity_times_mean_free_path_1e-16_ohm_m2": 18.1, "lowest_plasma_frequency_eV": 5.15, "highest_plasma_frequency_eV": 5.3, "resistivity_times_mean_free_path_along_best_axis_1e-16_ohm_m2": 16.1, "resistivity_times_mean_free_path_along_worst_axis_1e-16_ohm_m2": 19.4}, "structure": {"cell": {"a": 4.969, "c": 7.638}, "sites": [["La", "1a", 0, 0, 0], ["Mg", "1b", 0, 0, 0.5], ["In", "1c", 0.5, 0.5, 0], ["In", "4i", 0, 0.5, 0.2938]], "relaxed_in": "r²SCAN", "starting_structure": "a calculated one from the Alexandria database"}, "ground_state": {"method": "r²SCAN", "program": "dft", "energy_above_hull_meV_per_atom": 33, "magnetic_order": "none"}, "notes_on_the_results": {"notes": ["The plasma frequency is 5.15 eV in the ab plane and 5.30 along c, with a root mean square of 5.20. On their own k-mesh, these sums have 0.33 states per eV and atom at the Fermi level.", "The resistivity times λ is 19.4 × 10⁻¹⁶ Ω m² in the ab plane and 16.1 along c, with a harmonic mean of 18.1."]}, "run_times": {"this_property": ["r²SCAN single point with band energies, 2 runs (7 atoms, 256 k-points): 12 s (bands at 50 k-points) and 18 s (bands at 126 k-points) on 4 vCPUs (AMD EPYC).", "r²SCAN single point with band energies, 5 runs (7 atoms, 256 k-points): from 8 s (bands at 280 k-points) to 15 s (bands at 686 k-points) on 16 vCPUs (AMD EPYC), summing to 52 s.", "BoltzTraP2, band interpolation and Boltzmann transport, 4 runs (7 atoms): from 8 s (4 bands, 126 irreducible k-points) to 13 s (5 bands, 686 irreducible k-points) on 4 vCPUs (Intel Xeon), summing to 43 s.", "Together these used 19 vCPU-minutes."]}}